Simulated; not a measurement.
{"formula": "NaInTe2", "space_group": "I4/mcm", "property": "large polarons", "method": {"name": "r²SCAN+rVV10, by Fröhlich's model and Feynman's solution of it, from the band masses, the Born charges and the vibrations at Γ, with the response to a field in r²SCAN", "program": "dft", "known_error": "In our tests on six simple semiconductors and halides, the electrons' coupling lay within 20% of the value that follows from measurements in five (listed by Devreese, arXiv:cond-mat/0004497) and was half of it in CuCl (whose measured phonon we took from memory), and holes, edges of d or f bands and compounds of Pb, Bi or Po weren't tested."}, "notes": ["Spin–orbit coupling is left out. Where an edge is made of the levels of In or Te, other than s levels, it can change that carrier's mass severalfold, and the other values change with the mass.", "Masses are in electron masses, at the polar phonons' energy from each band edge, and α is the Fröhlich coupling. The model leaves out short-range forces, which can trap a carrier whatever its α.", "Here k is in the reciprocal vectors of the cell that is given.", "The remaining notes are on the crystal's structure and ground state.", "Without spin–orbit coupling, a narrow gap in r²SCAN+rVV10 of a compound of Sb, Te, Hg or Tl can be too wide as well as too narrow."], "caution": "Some of these results are doubtful; see the notes after them.", "values": {"electron_frohlich_coupling": 1.01, "electron_polaron_binding_meV": 17, "electron_polaron_mass_m_e": 0.29, "hole_frohlich_coupling": 1.56, "hole_polaron_binding_meV": 25, "hole_polaron_mass_m_e": 0.72, "mean_longitudinal_polar_phonon_meV": 16}, "structure": {"cell": {"a": 8.279, "c": 7.198}, "sites": [["Na", "4a", 0, 0, 0.25], ["In", "4b", 0, 0.5, 0.25], ["Te", "8h", 0.1855, 0.6855, 0]], "relaxed_in": "r²SCAN+rVV10", "starting_structure": "a measured one from the Crystallography Open Database"}, "ground_state": {"method": "r²SCAN+rVV10", "program": "dft", "energy_above_hull_meV_per_atom": 0, "magnetic_order": "none"}, "notes_on_the_results": {"notes": ["ε∞ is 8.19 and ε₀ is 18.9, and 1/ε∞ − 1/ε₀, as a mean over directions, is 0.0696. The longitudinal polar modes that screen most lie between 8 and 23 meV.", "Electrons, at the zone-boundary point k = (1, 0, 0): the conductivity mass is 0.24, and α uses ⟨√m⟩² = 0.24. Summed over the polar modes, α is 1.01, and with a mean phonon of 16 meV the length √(ħ/2mω) is 31.1 Å. The polaron is bound by 16.7 meV, and its mass is 0.29.", "Holes, at a point near k = (0.19, 0.19, 0): the conductivity mass is 0.51, and α uses ⟨√m⟩² = 0.58. Summed over the polar modes, α is 1.56, and with a mean phonon of 16 meV the length √(ħ/2mω) is 20.2 Å. The polaron is bound by 25.5 meV, and its mass is 0.72. With the band's anisotropy, the coupling is taken to add to the polaron's mass as α = 1.85 would in a round band. By direction and band, the masses run from about 0.27 to 1.6 or more, so one mass stands for them only roughly.", "With so narrow a calculated gap, ε∞ and a light band's mass can be far off, and the polarons' values with them.", "The remaining notes are on the crystal's structure and ground state.", "Only estimates put some other structures of this formula higher, so one may still be lower. They rest partly on a stored DFT result in the DFT code's r²SCAN, shifted by a fit to the scale of the DFT code's r²SCAN+rVV10, and partly on a structure that a learned potential relaxed, and DFT didn't."]}, "run_times": {"this_property": ["r²SCAN+rVV10 finite-difference Γ-point phonons with their ground state (8 atoms, 5×5×5 k-mesh): 24 s on 16 vCPUs (AMD EPYC).", "r²SCAN DFPT permittivity and Born charges with their ground state (8 atoms, 5×5×5 k-mesh, further k-points of its own for the field's response): 35 s on 16 vCPUs (AMD EPYC).", "r²SCAN+rVV10 single point with band energies (8 atoms, 5×5×5 k-mesh, bands at 49 k-points): 11 s on 4 vCPUs (Intel Xeon).", "r²SCAN+rVV10 single point with band energies (8 atoms, 5×5×5 k-mesh, bands at 92 k-points): 9 s on 16 vCPUs (Intel Xeon).", "r²SCAN+rVV10 single point with band energies (8 atoms, 5×5×5 k-mesh, bands at 5 k-points): 14 s on 4 vCPUs (Intel Xeon).", "Together these used 20 vCPU-minutes."]}}